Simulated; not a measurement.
{"formula": "Hf2RhPt9", "space_group": "P4/mmm", "property": "Bader charges", "method": {"name": "r²SCAN, with Bader's analysis of the density", "program": "our DFT code", "known_error": "In our tests on over 100 crystals, our DFT code's and VASP's mean charges of an element differed by 0.01 e in the median, and by about 0.3 e at most, in perchlorates, where our DFT code's match a calculation with all the electrons."}, "notes": ["Sites are numbered by element in the order of the structure's list, and are given only where an element's atoms differ by 0.05 e or more.", "A Bader charge is not an oxidation state: in a salt it's usually smaller, and in an alloy it also counts how the atoms share the space.", "Our own script averages the atoms' charges, and gives any maximum of the density on a bond between two like atoms of a non-metal or metalloid to those atoms.", "Electrons between the atoms, as in an electride, count as an atom's unless the density has a maximum there.", "The values leave out spin–orbit coupling.", "The remaining notes are on the crystal's structure and ground state.", "The magnetic orders were compared without spin–orbit coupling, which is strong on Rh, and can change which is lowest.", "r²SCAN can give a metal moments that are too large, or that the real one lacks, and can choose the wrong order."], "structure": {"cell": {"a": 3.976, "c": 11.959}, "sites": [["Hf", "2g", 0, 0, 0.3284], ["Rh", "1a", 0, 0, 0], ["Pt", "1c", 0.5, 0.5, 0], ["Pt", "2e", 0, 0.5, 0.5], ["Pt", "2h", 0.5, 0.5, 0.333], ["Pt", "4i", 0, 0.5, 0.166]], "relaxed_in": "r²SCAN", "starting_structure": "a calculated one from the Alexandria database"}, "values": {"mean_charges_e": {"Hf": 2.0, "Rh": 0.27, "Pt": -0.47}, "charges_of_unlike_sites_e": {"Pt1": -0.18, "Pt2": -0.62, "Pt3": -0.62, "Pt4": -0.41}, "mean_basin_volumes_Å3": {"Hf": 11.2, "Rh": 14.1, "Pt": 17.0}}, "ground_state": {"method": "r²SCAN", "program": "our DFT code", "energy_above_hull_meV_per_atom": 43, "magnetic_order": "antiferromagnetic"}, "run_times": {"this_property": ["Our DFT code, r²SCAN single point with Bader charges (24 atoms, 280 k-points, spin-polarised): 2.9 min on 16 vCPUs (Intel Xeon)."]}}